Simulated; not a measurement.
{"formula": "Sr5Au2O8", "space_group": "I4/mmm", "property": "infrared spectrum", "method": {"name": "r²SCAN, from the harmonic vibrations at Γ and the Born charges", "program": "dft", "known_error": "In our tests of r²SCAN on 200 measured infrared and Raman lines of 41 crystals, half of the frequencies were within 1.6% and nine in ten within 7%, soft ones worst, but no intensity was compared with a measurement."}, "notes": ["Only a few kinds of bond are examined in naming a mode's motion, so it may also stretch others.", "The lines are at their harmonic, transverse frequencies. Stability away from Γ wasn't calculated. Intensities are areas, averaged over directions and for a mole of the formula as it's written. A relative one has the largest as 100, and is null where symmetry forbids the line. Brackets give the direction of the field that is absorbed. Only the main shares of the kinetic energy are given.", "The values leave out spin–orbit coupling.", "The remaining notes are on the crystal's structure and ground state.", "In our tests on compounds of Rh, Ir, Pd, Pt or Au with oxygen or a halogen, the gap in r²SCAN was typically 30 to 50% narrower than HSE06's, which may itself be too wide."], "values": {"infrared_active_lines": 10, "strongest_line_cm-1": 532, "its_intensity_km_per_mol": 3137, "total_intensity_km_per_mol": 7473, "highest_polar_longitudinal_frequency_cm-1": 619, "lines": [{"frequency_cm-1": 78, "symmetry": "A2g", "relative_intensity": null, "raman_active": false, "kinetic_energy": "Sr 87%"}, {"frequency_cm-1": 81, "symmetry": "B1u", "relative_intensity": null, "raman_active": false, "kinetic_energy": "Sr 94%"}, {"frequency_cm-1": 94, "symmetry": "B1g", "relative_intensity": null, "raman_active": true, "kinetic_energy": "Au 77%, Sr 20%", "motion": "shifts AuO₄ groups"}, {"frequency_cm-1": 98, "symmetry": "A2u (∥ c)", "relative_intensity": 2, "raman_active": false, "kinetic_energy": "Sr 90%"}, {"frequency_cm-1": 99, "symmetry": "Eu (⊥ c)", "relative_intensity": 7, "raman_active": false, "kinetic_energy": "Sr 83%"}, {"frequency_cm-1": 106, "symmetry": "B2g", "relative_intensity": null, "raman_active": true, "kinetic_energy": "Sr 99%"}, {"frequency_cm-1": 117, "symmetry": "Eg", "relative_intensity": null, "raman_active": true, "kinetic_energy": "Au 81%", "motion": "shifts AuO₄ groups"}, {"frequency_cm-1": 118, "symmetry": "A2u (∥ c)", "relative_intensity": 5, "raman_active": false, "kinetic_energy": "Sr 58%, Au 42%"}, {"frequency_cm-1": 152, "symmetry": "B1g", "relative_intensity": null, "raman_active": true, "kinetic_energy": "Sr 80%, Au 20%"}, {"frequency_cm-1": 153, "symmetry": "A1g", "relative_intensity": null, "raman_active": true, "kinetic_energy": "Sr 100%"}, {"frequency_cm-1": 155, "symmetry": "Eu (⊥ c)", "relative_intensity": 15, "raman_active": false, "kinetic_energy": "Sr 74%, Au 23%"}, {"frequency_cm-1": 175, "symmetry": "Eg", "relative_intensity": null, "raman_active": true, "kinetic_energy": "Sr 63%, O 32%"}, {"frequency_cm-1": 183, "symmetry": "Eu (⊥ c)", "relative_intensity": 20, "raman_active": false, "kinetic_energy": "Sr 93%"}, {"frequency_cm-1": 231, "symmetry": "A2g", "relative_intensity": null, "raman_active": false, "kinetic_energy": "O 87%", "motion": "turns AuO₄ groups"}, {"frequency_cm-1": 234, "symmetry": "Eg", "relative_intensity": null, "raman_active": true, "kinetic_energy": "O 69%, Sr 31%", "motion": "turns AuO₄ groups"}, {"frequency_cm-1": 257, "symmetry": "B2u", "relative_intensity": null, "raman_active": false, "kinetic_energy": "O 100%", "motion": "bends AuO₄ groups"}, {"frequency_cm-1": 286, "symmetry": "B1u", "relative_intensity": null, "raman_active": false, "kinetic_energy": "O 94%", "motion": "turns AuO₄ groups"}, {"frequency_cm-1": 287, "symmetry": "A2u (∥ c)", "relative_intensity": 46, "raman_active": false, "kinetic_energy": "O 86%", "motion": "bends AuO₄ groups"}, {"frequency_cm-1": 329, "symmetry": "Eg", "relative_intensity": null, "raman_active": true, "kinetic_energy": "O 98%", "motion": "bends AuO₄ groups"}, {"frequency_cm-1": 334, "symmetry": "A1u", "relative_intensity": null, "raman_active": false, "kinetic_energy": "O 100%", "motion": "bends AuO₄ groups"}, {"frequency_cm-1": 340, "symmetry": "Eu (⊥ c)", "relative_intensity": 40, "raman_active": false, "kinetic_energy": "O 93%", "motion": "bends AuO₄ groups"}, {"frequency_cm-1": 353, "symmetry": "Eu (⊥ c)", "relative_intensity": 2, "raman_active": false, "kinetic_energy": "O 97%", "motion": "turns AuO₄ groups"}, {"frequency_cm-1": 355, "symmetry": "B1g", "relative_intensity": null, "raman_active": true, "kinetic_energy": "O 97%", "motion": "bends AuO₄ groups"}, {"frequency_cm-1": 364, "symmetry": "A1g", "relative_intensity": null, "raman_active": true, "kinetic_energy": "O 100%", "motion": "bends AuO₄ groups"}, {"frequency_cm-1": 444, "symmetry": "B2g", "relative_intensity": null, "raman_active": true, "kinetic_energy": "O 99%", "motion": "bends AuO₄ groups"}, {"frequency_cm-1": 517, "symmetry": "B1g", "relative_intensity": null, "raman_active": true, "kinetic_energy": "O 100%", "motion": "stretches Au–O antisymmetrically"}, {"frequency_cm-1": 523, "symmetry": "Eg", "relative_intensity": null, "raman_active": true, "kinetic_energy": "O 87%", "motion": "stretches Au–O antisymmetrically"}, {"frequency_cm-1": 532, "symmetry": "Eu (⊥ c)", "relative_intensity": 100, "raman_active": false, "kinetic_energy": "O 87%", "motion": "stretches Au–O antisymmetrically"}, {"frequency_cm-1": 547, "symmetry": "B2u", "relative_intensity": null, "raman_active": false, "kinetic_energy": "O 100%", "motion": "stretches Au–O symmetrically"}, {"frequency_cm-1": 550, "symmetry": "A2u (∥ c)", "relative_intensity": 0, "raman_active": false, "kinetic_energy": "O 100%", "motion": "stretches Au–O antisymmetrically"}, {"frequency_cm-1": 596, "symmetry": "A1g", "relative_intensity": null, "raman_active": true, "kinetic_energy": "O 100%", "motion": "stretches Au–O symmetrically"}]}, "structure": {"cell": {"a": 8.315, "c": 6.526}, "sites": [["Sr", "2a", 0, 0, 0], ["Sr", "8h", 0.2774, 0.2774, 0], ["Au", "4d", 0, 0.5, 0.25], ["O", "16n", 0, 0.2565, 0.2385]], "relaxed_in": "r²SCAN", "starting_structure": "a calculated one from the Materials Project"}, "ground_state": {"method": "r²SCAN", "program": "dft", "energy_above_hull_meV_per_atom": 0, "magnetic_order": "none"}, "notes_on_the_results": {"notes": ["By symmetry, the optical modes are 3A1g + 4B1g + 2B2g + 5Eg, seen in Raman spectra alone; 4A2u + 6Eu, seen in infrared spectra alone; and A1u + 2A2g + 2B1u + 2B2u, seen in neither.", "The Born charges, as means over directions and each element's atoms, are 2.64 for Sr, 1.35 for Au and −1.98 for O. A line's dipole needn't follow from the mean Born charges, since their principal values run from 1.45 to 3.42 for Sr, from −0.14 to 2.09 for Au and from −2.69 to −1.62 for O."]}, "run_times": {"this_property": ["r²SCAN DFPT Γ-point phonons, permittivity and Born charges with their ground state (15 atoms, 4×4×4 k-mesh, further k-points of its own for the field's response): 40 s on 16 vCPUs (AMD EPYC)."]}}